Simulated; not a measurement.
{"formula": "U3Cu3Sn4", "space_group": "I-43d", "property": "altermagnetism and spin splitting", "method": {"name": "r²SCAN", "program": "The DFT code and BoltzTraP2 26.3.1", "known_error": "Its classing of a given order agreed with a second analysis for all 137 antiferromagnets in our tests, and r²SCAN overstated the largest splitting by 40% in the one metal that we set against photoemission (Yang et al., arXiv:2405.12575)."}, "notes": ["The remaining notes are on the crystal's structure and ground state.", "A partly filled 5f shell has several states in r²SCAN, and a calculation can end in one that is up to 0.1 eV per atom above the lowest, with another gap and another ranking of the magnetic orders. In our tests, r²SCAN's volumes for metals with moments on uranium ran from 4% too small to 7% too large.", "The moments on uranium are the spins alone, without the orbital moment, which opposes the spin and is usually as large or larger. The real moments on uranium, and their order, may be quite different, and in many such metals they vanish.", "DFT can miss strong correlation in the 5f bands of uranium, so the real states at the Fermi level may be quite different.", "r²SCAN can give a metal moments that are too large, or that the real one lacks, and can choose the wrong order."], "caution": "Some of these results are doubtful; see the notes after them.", "values": {"is_altermagnet": true, "largest_spin_moment_within_a_sphere_μB": 2.39, "wave_type": "d", "mean_splitting_in_the_top_1_eV_of_filled_states_eV": 0.025, "mean_splitting_in_the_bottom_1_eV_of_empty_states_eV": 0.051, "largest_splitting_in_those_filled_states_eV": 0.279, "largest_spin_polarisation_of_a_current_percent": null, "is_clearly_below_other_sorts_of_order": false, "best_other_order_less_best_altermagnet_meV_per_magnetic_atom": 3.0}, "structure": {"cell": {"a": 9.615}, "sites": [["U", "12a", 0.375, 0, 0.25], ["Cu", "12b", 0.875, 0, 0.25], ["Sn", "16c", 0.0812, 0.0812, 0.0812]], "relaxed_in": "r²SCAN", "starting_structure": "a calculated one from the Materials Project"}, "ground_state": {"method": "r²SCAN", "program": "dft", "energy_above_hull_meV_per_atom": 0, "magnetic_order": "antiferromagnetic"}, "notes_on_the_results": {"notes": ["Those differ slightly, which adds to the error of any difference between the runs, and can by itself fail a check.", "In the calculated order, spins are opposed in 2/3 of the U–U pairs at 4.50 Å and in 1/3 at 5.37 Å. The real crystal's pattern can be another.", "It is an altermagnet, of d-wave type. No translation or inversion takes one spin's atoms to the other's, but a glide reflection does. So the two spins' bands are split, with a sign that changes across two surfaces through Γ. Of the orders that were searched, the best that isn't an altermagnet lies 6.1 meV per U higher. That compares the best order of each sort on the structure and k-points of the search's rougher runs, and so leaves out what each gains by relaxing. The two oppose about the same shares of the near pairs of spins, so a list of orders by those shares may show them as one. An order that alternates from cell to cell is no altermagnet. For each of the 4 distinct ways to double the cell, the one that is most like this order was also run, with no atom moved from this order's own relaxed structure. The lowest of those, which alternates across the (110) planes, lies within 4 meV per U of it, which is too close to rank. The energy that is given for the best other order counts the lowest of the doubled cells too.", "The splittings leave out spin–orbit coupling, and are between each band and the same band of the other spin at its k-point. A mean splitting is over a mesh of 251 k-points that is skewed to keep off the planes where symmetry allows no splitting. The largest splitting found in the top 1 eV of the filled states is 0.28 eV, between −0.05 and +0.23 eV from the Fermi level, at a point near k = (0.38, 0.12, 0). Bands are paired in order of energy, which understates a splitting where they cross. By BoltzTraP2, at 300 K and with one relaxation time for both spins, a current is polarised by 1% at most, which is less than the k-mesh resolves. Here k is in the reciprocal axes of the conventional cell.", "The remaining notes are on the crystal's structure and ground state.", "In its magnetic order, a distortion strains the crystal by up to 0.9% and shifts atoms by up to 0.03 Å, which is averaged out in the structure that is given."]}, "run_times": {"this_property": ["r²SCAN single point with band energies (20 atoms, 6×6×6 k-mesh, bands at 125 k-points, spin-polarised): 20 min on 16 vCPUs (AMD EPYC).", "BoltzTraP2, band interpolation and Boltzmann transport for one spin (20 atoms, 13 bands, 150 irreducible k-points): 3 s on 16 vCPUs (AMD EPYC).", "r²SCAN single point (20 atoms, 128 k-points, spin-polarised): 9.9 min on 16 vCPUs (AMD EPYC).", "r²SCAN single point, 3 runs (40 atoms, 64 k-points, spin-polarised): 39 to 84 min each on 32 vCPUs, summing to 3.4 h.", "r²SCAN single point (40 atoms, 64 k-points, spin-polarised): 11 min on 16 vCPUs (AMD EPYC).", "r²SCAN single point, with its SCF unconverged, 3 runs (40 atoms, 64 k-points, spin-polarised): 27 to 30 min each on 16 vCPUs (AMD EPYC), summing to 85 min.", "Together these used 143 vCPU-hours."]}}